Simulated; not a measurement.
{"formula": "Ba3Al4O9", "space_group": "P-1", "property": "relaxed structure and formation energy", "method": {"name": "r²SCAN", "program": "dft", "known_error": "On oxides and halides in our tests, it missed measured formation enthalpies by 0.07 eV per atom and volumes by 1% on average. Its competing phases and elements may have used one too. Put on one zero, their energies agreed within 0.13 meV per atom in nine of ten, but about one magnetic run in fifty ended in another state."}, "notes": ["A learned potential took the relaxation's first steps, and DFT finished it. No distortion of lower symmetry was looked for, except any that an order of spins or orbitals brings, so the crystal may be unstable against one.", "The hull is built from a list of measured and predicted phases of these elements, in the same method. Most of those were relaxed by a learned potential and then loosely by DFT, which in a few left the potential's cell as it was.", "A label such as Ba1 counts that element's sites, in the structure's order.", "The formation energy is relative to bcc Ba, fcc Al and O₂ molecules.", "Our list of phases has no other structure of this formula, so none was compared.", "The gap in r²SCAN is typically 20 to 30% too narrow, by our tests."], "values": {"formation_energy_eV_per_atom": -3.272, "energy_above_hull_meV_per_atom": 0, "cohesive_energy_eV_per_atom": 6.15, "band_gap_eV": 4.42, "gap_is_direct": false, "least_direct_gap_eV": 4.51, "density_g_per_cm3": 4.34, "volume_Å3_per_atom": 15.89, "magnetic_order": "none", "dimensions_of_bonding": 3, "is_polar": false, "nearest_neighbours_Å": {"Al–O": 1.73, "Ba–O": 2.48}, "neighbours": {"Ba1": "7 O at 2.61 to 3.04 Å [1 more O at 3.47 Å]", "Ba2": "6 O at 2.62 to 2.81 Å [1 more O at 3.58 Å]", "Ba3": "5 O at 2.48 to 2.89 Å [distorted BaO₅ square pyramid; 2 more O at 3.44 to 3.52 Å]", "Al1, Al2, Al3 and Al4": "4 O at 1.73 to 1.80 Å [AlO₄ tetrahedron, angles 103 to 115°]", "O1 and O6": "1 Al at 1.73 to 1.74 Å and 3 Ba at 2.48 to 2.74 Å", "O2 and O3": "2 Al at 1.76 to 1.77 Å (116 to 132° apart) and 1 Ba at 2.64 to 2.69 Å", "O4, O5, O7, O8 and O9": "2 Al at 1.76 to 1.80 Å (111 to 132° apart) and 2 Ba at 2.71 to 3.04 Å"}, "shortest_distances_of_other_pairs_Å": {"Al–Al": 2.96, "Ba–Al": 3.4, "Ba–Ba": 3.91}, "lowest_mixture_of_other_formulas": [{"formula": "BaAl2O4", "space_group": "P6_3", "share_of_atoms": 0.729, "formation_energy_eV_per_atom": -3.326, "structure_is_from": "the Materials Project"}, {"formula": "Ba4Al2O7", "space_group": "Cmce", "share_of_atoms": 0.271, "formation_energy_eV_per_atom": -3.105, "structure_is_from": "the Materials Project"}], "energy_above_that_mixture_meV_per_atom": -6}, "structure": {"cell": {"a": 6.934, "b": 8.154, "c": 9.764, "alpha": 85.05, "beta": 73.61, "gamma": 73.7}, "sites": [["Ba", "2i", 0.0485, 0.0545, 0.1945], ["Ba", "2i", 0.1764, 0.5607, 0.1523], ["Ba", "2i", 0.3032, 0.2176, 0.4627], ["Al", "2i", 0.2607, 0.7221, 0.433], ["Al", "2i", 0.3338, 0.5581, 0.7323], ["Al", "2i", 0.414, 0.1848, 0.8057], ["Al", "2i", 0.4339, 0.8225, 0.9112], ["O", "2i", 0.0386, 0.7902, 0.371], ["O", "2i", 0.2044, 0.6995, 0.6196], ["O", "2i", 0.2317, 0.382, 0.7913], ["O", "2i", 0.2809, 0.0292, 0.8796], ["O", "2i", 0.2953, 0.6813, 0.8825], ["O", "2i", 0.3101, 0.2308, 0.1939], ["O", "2i", 0.3985, 0.5183, 0.3546], ["O", "2i", 0.4162, 0.7982, 0.0947], ["O", "2i", 0.4236, 0.8656, 0.3731]], "relaxed_in": "r²SCAN", "before_relaxation": {"source": "a guess, made by putting other elements into another crystal's structure, and relaxing or resizing it with learned potentials", "space_group": "P-1", "cell": {"a": 6.941, "b": 8.14, "c": 9.768, "alpha": 85.1, "beta": 73.62, "gamma": 73.74}, "sites": [["Ba", "2i", 0.0478, 0.055, 0.1951], ["Ba", "2i", 0.1743, 0.5603, 0.1508], ["Ba", "2i", 0.3055, 0.2188, 0.4637], ["Al", "2i", 0.2589, 0.722, 0.432], ["Al", "2i", 0.3344, 0.5578, 0.732], ["Al", "2i", 0.4161, 0.1843, 0.8056], ["Al", "2i", 0.4328, 0.8223, 0.9107], ["O", "2i", 0.0364, 0.7894, 0.3709], ["O", "2i", 0.2059, 0.698, 0.6183], ["O", "2i", 0.2333, 0.3808, 0.79], ["O", "2i", 0.2812, 0.0295, 0.8788], ["O", "2i", 0.2921, 0.6823, 0.8823], ["O", "2i", 0.3112, 0.2306, 0.1941], ["O", "2i", 0.3975, 0.5186, 0.3528], ["O", "2i", 0.4154, 0.7979, 0.0941], ["O", "2i", 0.4199, 0.8672, 0.3727]]}}, "notes_on_the_results": {"notes": ["Through its 7 O, Ba1 shares edges with 2 Ba and 3 Al, and corners with 4 Ba and 6 Al. Through its 6 O, Ba2 shares edges with 2 Ba and 2 Al, and corners with 3 Ba (Ba–O–Ba 112 to 115°) and 6 Al. Through its 5 O, Ba3 shares edges with 2 Ba, and corners with 3 Ba (Ba–O–Ba 101 to 118°) and 8 Al. Through its 4 O, each Al shares edges with 0 to 3 Ba, and corners with 3 to 7 Ba and 3 to 4 Al (Al–O–Al 111 to 132°).", "The relaxed crystal is itself among the listed phases, one built by analogy with a form of Ba₃Ga₄O₉.", "No moments survive from a start with parallel spins.", "The band gap is indirect, from a point near k = (0.45, 0.31, −0.06) to Γ. The least direct gap lies at Γ. Here k is in the reciprocal axes of the conventional cell."]}, "run_times": {"relaxation_and_ground_state": ["The learned potential PET-MAD, first guess at the structure, which DFT may not use (32 atoms): 19 s on 4 vCPUs (AMD EPYC).", "r²SCAN single point, 2 runs (32 atoms): 11 s (24 k-points, spin-polarised) and 36 s (90 k-points) on 16 vCPUs.", "r²SCAN relaxation (32 atoms, 24 k-points, 6 steps): 12 s on 16 vCPUs (AMD EPYC).", "r²SCAN single point with band energies, 3 runs (32 atoms, 24 k-points): from 8 s (bands at 15 k-points) to 19 s (bands at 93 k-points) on 16 vCPUs (AMD EPYC), summing to 38 s.", "Together these used 27 vCPU-minutes."]}}